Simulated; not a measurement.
{"formula": "MnPaSi2O8", "space_group": "I-4m2", "property": "relaxed structure and formation energy", "method": {"name": "r²SCAN+U (U = 1.7 eV on Mn)", "program": "dft", "known_error": "On oxides and halides with a U in our tests, it missed measured formation enthalpies by 0.03 eV per atom and volumes by 1% on average."}, "notes": ["A learned potential took the relaxation's first steps, and DFT finished it. No distortion of lower symmetry was looked for, except any that an order of spins or orbitals brings, so the crystal may be unstable against one.", "The values with spin–orbit coupling rest on a further run, with no atom moved and the spins started along c. All the others leave it out. With Pa to Cm we haven't tested the coupling's effect on the formation energy against measurement, and it can differ much between functionals and between programs.", "The hull is built from a list of measured and predicted phases of these elements, in the same method. Most of those were relaxed by a learned potential and then loosely by DFT, which in a few left the potential's cell as it was.", "The energies of the metals with a U, and of O₂, F₂ and Cl₂, each have a shift that is fitted to measured formation enthalpies.", "A label such as Si1 counts that element's sites, in the structure's order.", "Our list of phases has no other structure of this formula, so none was compared.", "Few compounds of Pa have been made, so a missing competing phase is likelier than usual.", "Protactinium has no stable isotope, so this crystal is radioactive.", "r²SCAN+U can choose the wrong magnetic order, or give one to a crystal that really has none."], "caution": "Some of these results are doubtful; see the notes after them.", "values": {"formation_energy_eV_per_atom": -2.979, "energy_above_hull_meV_per_atom": 158, "band_gap_eV": 0.0, "states_at_fermi_level_per_eV_per_atom": null, "unenhanced_sommerfeld_coefficient_mJ_per_K2_per_mol_of_atoms": null, "density_g_per_cm3": 5.71, "volume_Å3_per_atom": 11.4, "magnetic_order": "ferromagnetic", "kind_of_order_is_decided_in_this_method": false, "net_moment_μB_per_formula_unit": 4.01, "formation_energy_with_spin_orbit_eV_per_atom": -2.989, "band_gap_with_spin_orbit_eV": 0.0, "states_at_fermi_level_with_spin_orbit_per_eV_per_atom": null, "dimensions_of_bonding": 3, "is_polar": false, "nearest_neighbours_Å": {"Si–O": 1.61, "Mn–O": 2.11, "Pa–O": 2.14}, "neighbours": {"Mn": "8 O (4 at 2.11 and 4 at 2.41 Å)", "Pa": "8 O (4 at 2.14 and 4 at 2.41 Å) [distorted PaO₈ triangular dodecahedron]", "Si1": "4 O at 1.61 Å [SiO₄ tetrahedron, angles 98 to 115°]", "Si2": "4 O at 1.65 Å [SiO₄ tetrahedron, angles 99 to 115°]", "O1": "1 Si at 1.61 Å, 1 Pa at 2.14 Å and 1 Mn at 2.41 Å", "O2": "1 Si at 1.65 Å, 1 Mn at 2.11 Å (Si–O–Mn 153°) and 1 Pa at 2.41 Å"}, "shortest_distances_of_other_pairs_Å": {"Mn–Si": 3.13, "Pa–Si": 3.13, "Mn–Pa": 3.66, "Si–Si": 3.66}, "lowest_mixture_of_other_formulas": [{"formula": "SiO2", "space_group": "P3_221", "share_of_atoms": 0.469, "formation_energy_eV_per_atom": -3.12, "structure_is_from": "the Materials Project"}, {"formula": "Pa2O5", "space_group": "R-3m", "share_of_atoms": 0.292, "formation_energy_eV_per_atom": -3.954, "structure_is_from": "our own calculations"}, {"formula": "Mn7SiO12", "space_group": "I4_1/acd", "share_of_atoms": 0.208, "formation_energy_eV_per_atom": -2.225}, {"formula": "MnO2", "space_group": "P4_2/mnm", "share_of_atoms": 0.031, "formation_energy_eV_per_atom": -1.836, "structure_is_from": "the Materials Project"}], "energy_above_that_mixture_meV_per_atom": 158}, "structure": {"cell": {"a": 6.608, "c": 6.264}, "sites": [["Mn", "2a", 0, 0, 0], ["Pa", "2c", 0, 0.5, 0.25], ["Si", "2b", 0, 0, 0.5], ["Si", "2d", 0, 0.5, 0.75], ["O", "8i", 0.1849, 0, 0.6681], ["O", "8i", 0.3101, 0, 0.0785]], "relaxed_in": "r²SCAN+U (U = 1.7 eV on Mn)", "before_relaxation": {"source": "a calculated one from the Alexandria database", "space_group": "I-4m2", "cell": {"a": 6.727, "c": 6.302}, "sites": [["Mn", "2a", 0, 0, 0], ["Pa", "2c", 0, 0.5, 0.25], ["Si", "2b", 0, 0, 0.5], ["Si", "2d", 0, 0.5, 0.75], ["O", "8i", 0.1854, 0, 0.6677], ["O", "8i", 0.3144, 0, 0.0766]]}}, "notes_on_the_results": {"notes": ["Through its 8 O, Mn shares edges with 4 Pa and 2 Si, and corners with 4 Si. Through its 8 O, Pa shares edges with 4 Mn and 2 Si, and corners with 4 Si. Through its 4 O, Si1 shares edges with 2 Mn, and corners with 4 Pa. Through its 4 O, Si2 shares edges with 2 Pa, and corners with 4 Mn.", "The formation energy is relative to Mn's fitted energy, tetragonal Pa, diamond Si and O₂'s fitted energy.", "The magnetic order is undecided, since the lowest states are too close to rank with confidence.", "The Mn ions lie on a symmetry axis and, by a rough count from the net moment, may have their d level partly filled, and no run started from a Jahn–Teller distortion that alternates from ion to ion. So r²SCAN+U could have missed a gap that needs such a distortion, or an order of the orbitals or charges.", "Occupations of the d shells' natural orbitals, out of 1 for each spin, with U = 1.7 eV on Mn: Mn, majority 1.00, 0.99 × 3, 0.53 and minority 0.14, 0.08, 0.07 × 2, 0.06.", "The electrons with a U may settle in several states, and this is the lowest that a search found in this cell.", "It has no gap, as the valence and conduction bands overlap, by at least 0.25 eV.", "With spin–orbit coupling it has no gap, as the valence and conduction bands, of both spins together, overlap by at least 0.04 eV. Without it there is none, as they overlap by at least 0.25 eV. The two overlaps come from different k-points, so a change in them needn't all be the coupling's.", "The crystal comes out as a metal with its U, which suits insulators: a U favours moments, and an order of charges or orbitals that would open a gap can be missed.", "In r²SCAN+U, opposed spins were also started from the starting structure. Of those three starts, the lowest that still had large spins opposed to each other relaxes to a state that is antiferromagnetic, and lies 3.7 meV per Mn above the ground state.", "r²SCAN+U can leave a compound of trivalent Mn without a gap, and in another magnetic order, where the real one is an insulating antiferromagnet.", "No value is given for the states at the Fermi level or the Sommerfeld coefficient, since the states vary too steeply with energy there for an average to describe them."]}, "run_times": {"relaxation_and_ground_state": ["The learned potential PET-OMat, first guess at the structure, which DFT may not use (12 atoms): 14 s on 4 vCPUs (Intel Xeon).", "r²SCAN+U single point, 8 runs (spin-polarised): from 8 s (12 atoms, 32 k-points, light settings) to 38 s (24 atoms, 96 k-points, light settings) on 4 vCPUs, summing to 2.7 min.", "r²SCAN+U single point, 14 runs (spin-polarised): from 12 s (12 atoms, 6×6×6 k-mesh, light settings) to 5.6 min (48 atoms, 256 k-points) on 16 vCPUs, summing to 14 min.", "r²SCAN+U search for the lowest filling of the orbitals, 2 runs (12 atoms, 3×3×3 k-mesh, spin-polarised, light settings): 7 to 13 s each on 4 vCPUs (AMD EPYC).", "r²SCAN+U relaxation, 2 runs (spin-polarised): 90 s (12 atoms, 256 k-points, 7 steps) and 2.2 min (24 atoms, 128 k-points, 8 steps) on 16 vCPUs.", "r²SCAN+U single point with band energies, 4 runs (12 atoms, 1,024 k-points, spin-polarised): from 23 s (bands at 150 k-points) to 60 s (bands at 464 k-points) on 16 vCPUs, summing to 2.8 min.", "r²SCAN+U single point with density of states (12 atoms, 5×5×5 k-mesh, 10×10×10 k-mesh for the density of states, spin-polarised): 11 s on 16 vCPUs (AMD EPYC).", "r²SCAN+U+SOC single point with density of states (12 atoms, 5×5×5 k-mesh, 10×10×10 k-mesh for the density of states): 68 s on 16 vCPUs (Intel Xeon).", "r²SCAN+U+SOC single point with band energies (12 atoms, 5×5×5 k-mesh, bands at 13 k-points): 40 s on 16 vCPUs (Intel Xeon).", "Together these used 6.1 vCPU-hours."]}}